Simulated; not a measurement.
{"step": "CH3NHCCH* → CH3NCCH* + H*", "face": "CoAl(110)", "about": "Part of a network of reactions for the thermal atomic layer deposition of CoAl on itself. The slab was cut from the crystal at rev-vdW-DF2's lattice (a = 2.839 Å), and is 6.2 Å thick, with its lowest 50% of atoms held and Al and Co outermost. It's the face that NiAl and RhAl have lowest in rev-vdW-DF2, and its surface energy is 5% above that of CoAl's own lowest, (210), at the middle of the film's range of chemical potentials. In rev-vdW-DF2's tests of this slab with Cl, CO and an adatom, a finer k-mesh than the energies' moved an energy of adsorption by up to 0.02 eV (0.8%), a wider cell (where the site was the same) by 0.006 eV (0.3%), and more held layers by 0.04 eV (1.9%), where the percentages are of those energies' mean size. The clean slab has no moment in rev-vdW-DF2, but r²SCAN+rVV10 has a magnetic state that is 41 meV an atom lower, which isn't used.", "method": "Plane-wave PAW DFT in our DFT code. rev-vdW-DF2 made the structures and vibrations, from starts that learned potentials proposed, and r²SCAN+rVV10, optB88-vdW and RPBE are single points on those structures. optB88-vdW is close kin to rev-vdW-DF2, so their agreement shows little, and RPBE has no dispersion, so it binds large fragments too weakly. A star marks what is adsorbed. Each fragment is alone in its cell on a clean face, where a film that grows is crowded and rough. Energies are electronic, with no zero-point energy unless they say so. The slab is Al32Co32, with its lowest 32 atoms held, in a cell of 0.91 nm² by 25 Å, with a dipole correction. Its k-mesh is 2×2 shifted for structures and 3×3 shifted for energies, which are extrapolated from a Gaussian smearing of 0.2 eV. Each energy had a search for lower electronic states. rev-vdW-DF2's also tested for a magnet, and the other methods have spin only where it found one. Wavenumbers are with the slab held still, so by the reduced mass the stretch of a bond to one of its atoms is too low, by up to about half where that atom is much the lighter. Reactants and products are each at their lowest found, and apart, from runs that aren't among those timed here. Free molecules and solids were relaxed in rev-vdW-DF2 too, in cells and meshes of their own, and each method has one cutoff for them and the slab. Atoms count as bonded within 1.22 times the sum of their covalent radii plus 0.1 Å, and hollows of different stacking aren't told apart.", "search": "The learned potential PET-MAD began 18 scans and 40 guesses with the bonds half made, and refined the lowest, which it also tried at 24 other places. Another learned potential climbed from 32 copies of the lowest tops. DFT tried 1 of the lowest paths, and a lower one may exist. Moves between sites and conformers are taken to be faster than the step. One calculator jumped between all these structures, which is the likely cause of any warning on its trajectory's energy.", "known_errors": ["Against 15 barriers of small molecules on Ru, Rh, Ir and NiAl, derived from measurements (three are those of functionals that match molecular beams, one of them RPBE), the mean absolute error was 0.41 eV (46% of the mean size) in rev-vdW-DF2, 0.50 (55%) in r²SCAN+rVV10, 0.35 (39%) in optB88-vdW and 0.16 (18%) in RPBE. On average rev-vdW-DF2 put the 7 from the gas 0.56 eV (77%) too low, the 5 splittings on the surface 0.29 eV (31%) too low and the 3 recombinations 0.28 eV (22%) too high. In rev-vdW-DF2, 29 differences between them of over 0.2 eV (0.87 on average) were 58% off, and 86% had the right sign. So rev-vdW-DF2 missed our pass mark (0.2 eV and 25%, with differences under 50% off and 85% right in sign). RPBE met it. Trends between faces are barely tested. No measured case had a halogen, a precursor or a large ligand, or was on Mo or a silicide.", "A random 162 steps were searched again on PET-MAD alone, about three times as hard and from another seed. In rev-vdW-DF2 its top was over 0.1 eV lower (about 14% of a typical barrier) in 24, and that much higher in 11. Only 10 of the lower ones were converged saddles that lead to the products, and those were at most 0.5 eV lower.", "As a test of the program alone, VASP made r²SCAN+rVV10 single points on the same structures for 1099 steps of smaller fragments without spin. Its barriers differed from our DFT code's by a mean 0.004 eV (0.6% of their mean size), and by at most 0.03."], "outcome": "The top is a saddle that was converged on DFT's forces, with a negative curvature along its mode. DFT relaxations from its two sides gave the structures before and after it. Those could stop at 0.05 eV/Å, so either may be a shelf and no true minimum.", "top_above_the_reactants_eV": {"rev-vdW-DF2": 0.81, "r²SCAN+rVV10": 0.86, "optB88-vdW": 0.85, "RPBE": 0.89, "range": "0.08 eV, 9% of their mean size (0.05 eV without RPBE)"}, "top_above_the_free_molecule_eV": {"rev-vdW-DF2": -2.5, "r²SCAN+rVV10": -2.85, "optB88-vdW": -2.33, "RPBE": -1.43, "range": "1.42 eV, 62% of their mean size (0.52 eV without RPBE)", "signs": "agree"}, "reaction_energy_eV": {"rev-vdW-DF2": -0.12, "r²SCAN+rVV10": -0.13, "optB88-vdW": -0.1, "RPBE": 0.14, "range": "0.27 eV, 220% of their mean size (0.03 eV without RPBE)", "signs": "differ, but only by RPBE's"}, "rates": {"about": "By transition-state theory, at kT/h over the highest in free energy of the top and the two sides, with no tunnelling, diffusion or count of equivalent paths. Where two fragments meet, a constant is per site, and is to be multiplied by both coverages. The adsorbate's atoms vibrate harmonically on a rigid slab, with imaginary modes and those under 50 cm⁻¹ raised to that, which understates the entropy of what is loosely bound.", "°C": [200, 300, 400], "forward": {"rev-vdW-DF2_zero_point_change_to_the_top_eV": -0.21, "rev-vdW-DF2_prefactor_over_the_top_at_300_°C_per_s": "3.4e+12", "log10_rate_constant_per_s": {"rev-vdW-DF2": [6.1, 7.3, 8.1], "r²SCAN+rVV10": [5.6, 6.8, 7.7], "optB88-vdW": [5.6, 6.9, 7.8], "RPBE": [5.2, 6.5, 7.4], "range": [0.9, 0.8, 0.7], "range_without_RPBE": [0.5, 0.5, 0.4]}}, "backward": {"rev-vdW-DF2_zero_point_change_to_the_top_eV": -0.04, "rev-vdW-DF2_prefactor_over_the_top_at_300_°C_per_s": "2.1e+13", "log10_rate_constant_per_s": {"rev-vdW-DF2": [3.8, 5.5, 6.7], "r²SCAN+rVV10": [3.1, 5.0, 6.2], "optB88-vdW": [3.6, 5.3, 6.6], "RPBE": [5.6, 7.0, 8.0], "range": [2.5, 2.0, 1.8], "range_without_RPBE": [0.7, 0.5, 0.5]}}, "from_the_gas": {"about": "Of an ideal gas that is trapped at every collision, and then either leaves or takes this step, on 15 sites a nm².", "collisions_per_site_and_s_at_10_Pa": [11000.0, 9900.0, 9100.0], "log10_chance_per_collision": {"rev-vdW-DF2": [0.0, 0.0, 0.0], "r²SCAN+rVV10": [0.0, 0.0, 0.0], "optB88-vdW": [0.0, 0.0, 0.0], "RPBE": [0.0, 0.0, 0.0], "range": [0.0, 0.0, 0.0], "range_without_RPBE": [0.0, 0.0, 0.0]}}}, "in_rev-vdW-DF2": {"apart": {"CH3NHCCH*": "C to 1 Al and 2 Co; C to 1 Al and 1 Co", "CH3NCCH*": "C to 2 Al and 1 Co; C to 2 Al and 2 Co; N to 1 Al and 1 Co", "H*": "H to 2 Co"}, "along_the_path": {"before": {"eV_against_the_top_on_the_structures_mesh": -0.82, "parting_N4–H5_Å": 1.02, "bonded": "C to 1 Al and 2 Co; C to 1 Al and 1 Co"}, "top": {"eV_against_the_top_on_the_structures_mesh": 0.0, "parting_N4–H5_Å": 1.44, "bonded": "C to 1 Al and 2 Co; C to 1 Al and 1 Co; N to 1 Al; H to 1 Co"}, "after": {"eV_against_the_top_on_the_structures_mesh": -0.84, "parting_N4–H5_Å": 3.44, "bonded": "C to 1 Al and 2 Co (×2); N to 1 Al; H to 2 Co"}}, "at_the_top": {"bonds_to_the_slab_Å": {"C1–Co(s)": [1.98, 2.11], "C1–Al(s)": [2.2], "C3–Co(s)": [1.87], "C3–Al(s)": [2.23], "N4–Al(s)": [2.46], "H5–Co(s)": [1.84]}, "own_bonds_Å": {"C1–H2": 1.1, "C1–C3": 1.41, "C3–N4": 1.31, "N4–C6": 1.46, "C6–H7": 1.1, "C6–H8": 1.1, "C6–H9": 1.1}, "bader_charge_e": -1.15, "bader_charges_e": {"C1": -0.63, "H2": 0.05, "C3": 0.13, "N4": -1.13, "H5": 0.01, "C6": 0.33, "H7": 0.03, "H8": 0.02, "H9": 0.03}, "work_function_eV": {"clean": 5.0, "with_it": 4.28}, "d_band_centre_of_the_bonded_atoms_when_clean_eV": -0.72, "largest_move_of_a_slab_atom_Å": 0.21, "wavenumbers_cm-1": "1311i 79 94 132 210 260 285 296 437 484 679 720 753 877 1034 1056 1075 1117 1214 1372 1425 1431 1555 2918 2941 2988 3000", "structure_Å": "C1 0.00 0.00 1.39; H2 -0.58 0.36 2.25; C3 1.40 -0.09 1.47; N4 2.37 -0.63 2.17; H5 3.51 -0.84 1.30; C6 2.13 -1.53 3.29; H7 2.90 -2.31 3.29; H8 1.14 -2.01 3.21; H9 2.19 -0.97 4.23; Al(s) -1.31 1.05 -0.03; Co(s) 1.18 0.91 -0.10; Co(s) -0.35 -1.25 -0.10; Al(s) 2.15 -1.44 -0.15; Co(s) 4.53 -1.28 -0.16"}}, "notes": ["No barrier was sought between the gas and its adsorbed state."], "run_times": ["a search for a fragment's poses with the learned potential PET-MAD (73 atoms): 397 s on 16 vCPUs (AMD EPYC).", "a search for a step's saddles with the learned potential PET-MAD (73 atoms): 700 s on 16 vCPUs (Intel Xeon).", "rev-vdW-DF2 search for a saddle and its ends in our DFT code, with the learned potential PET-MAD choosing the steps (73 atoms): 449 s on 16 vCPUs (AMD EPYC).", "rev-vdW-DF2 relaxation of a slab in our DFT code (64 atoms): 17 s on 16 vCPUs (AMD EPYC).", "rev-vdW-DF2 single point on a slab in our DFT code, with a search for lower electronic states, 3 runs (64 to 73 atoms): 11 to 665 s each on 16 vCPUs (AMD EPYC, Intel Xeon).", "r²SCAN+rVV10 single point on a slab in our DFT code, with a search for lower electronic states, 2 runs (64 to 73 atoms): 66 to 90 s each on 16 vCPUs (AMD EPYC).", "optB88-vdW single point on a slab in our DFT code, with a search for lower electronic states, 2 runs (64 to 73 atoms): 23 to 42 s each on 16 vCPUs (AMD EPYC, Intel Xeon).", "RPBE single point on a slab in our DFT code, with a search for lower electronic states, 2 runs (64 to 73 atoms): 18 to 33 s each on 16 vCPUs (AMD EPYC).", "searches for saddles and their ends with a learned potential, and not DFT (73 atoms): 17 s on one shared H100.", "rev-vdW-DF2 force constants of an adsorbate by finite differences in our DFT code, 2 runs (73 atoms): 332 to 549 s each on 16 vCPUs (AMD EPYC, Intel Xeon)."]}